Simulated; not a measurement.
{"formula": "BaSrZn5", "space_group": "Pnma", "property": "Bader charges", "method": {"name": "r²SCAN, with Bader's analysis of the density", "program": "our DFT code", "known_error": "In our tests on over 100 crystals, our DFT code's and VASP's mean charges of an element differed by 0.01 e in the median, and by about 0.3 e at most, in perchlorates, where our DFT code's match a calculation with all the electrons."}, "notes": ["Sites are numbered by element in the order of the structure's list, and are given only where an element's atoms differ by 0.05 e or more.", "A Bader charge is not an oxidation state: in a salt it's usually smaller, and in an alloy it also counts how the atoms share the space.", "Our own script averages the atoms' charges, and gives any maximum of the density on a bond between two like atoms of a non-metal or metalloid to those atoms.", "Electrons between the atoms, as in an electride, count as an atom's unless the density has a maximum there."], "values": {"mean_charges_e": {"Ba": 1.1, "Sr": 1.29, "Zn": -0.48}, "charges_of_unlike_sites_e": {"Zn1": -0.43, "Zn2": -0.35, "Zn3": -0.69, "Zn4": -0.46}, "mean_basin_volumes_Å3": {"Ba": 28.6, "Sr": 21.8, "Zn": 22.3}}, "structure": {"cell": {"a": 10.145, "b": 6.056, "c": 10.537}, "sites": [["Ba", "4c", 0.2357, 0.25, 0.0769], ["Sr", "4c", 0.1184, 0.25, 0.4059], ["Zn", "4c", 0.237, 0.25, 0.7435], ["Zn", "4c", 0.4173, 0.25, 0.5604], ["Zn", "4c", 0.4788, 0.25, 0.8111], ["Zn", "8d", 0.0779, 0.5435, 0.8403]], "relaxed_in": "r²SCAN", "starting_structure": "a calculated one from the Alexandria database"}, "ground_state": {"method": "r²SCAN", "program": "our DFT code", "energy_above_hull_meV_per_atom": 13, "magnetic_order": "none"}, "run_times": {"this_property": ["Our DFT code, r²SCAN single point with Bader charges (28 atoms, 144 k-points): 40 s on 16 vCPUs (Intel Xeon)."]}}